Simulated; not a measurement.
{"formula": "La2RhBi4", "space_group": "P-4m2", "property": "surface energy and work function", "of": {"face": "(1 0 0)", "termination": "half a plane of LaBi2, with LaRhBi2 at 2.31 Å beneath it as cut"}, "method": {"name": "r²SCAN+rVV10 on a slab", "program": "dft", "known_error": "In our r²SCAN tests, work functions were 0.2 eV too low on average and up to 0.7 (37 faces of 16 crystals), and five elements' mean surface energies within 21% of measurement; compounds' are untested."}, "notes": ["The surface stress is rough: in our test on one face of a metal, it went from 0.8 to 1.9 N/m with the mesh and the thickness.", "The cut leaves half of one plane on each side, and a face that ends in a whole plane can have very different values.", "The cut breaks 13.2 La–Bi (3.40 to 3.53 Å), 4.4 Bi–Bi (3.27 Å), 2.2 La–Rh (3.23 Å) and 2.2 Rh–Bi (2.67 Å) bonds per nm², for the two new faces together.", "The slab is bare and stoichiometric. A learned potential (PET-OMat) chose its cut and starting positions, from which r²SCAN+rVV10 relaxed it. A reconstruction may have been missed, and no other thickness was tried.", "The values leave out spin–orbit coupling."], "structure": {"cell": {"a": 4.63, "c": 9.824}, "sites": [["La", "2g", 0, 0.5, 0.2291], ["Rh", "1a", 0, 0, 0], ["Bi", "1c", 0.5, 0.5, 0.5], ["Bi", "1d", 0, 0, 0.5], ["Bi", "2g", 0, 0.5, 0.8638]], "relaxed_in": "r²SCAN+rVV10", "starting_structure": "a calculated one, made by putting other elements into a structure from the Materials Project or the Crystallography Open Database and relaxing it with the learned potential PET-OMat", "slab": {"atoms": 42, "thickness_A": 13.9, "surface_cell": {"a": 4.63, "b": 19.65, "gamma": 90.0}}}, "values": {"surface_energy_J_per_m2": 0.92, "work_function_eV": 4.11, "tensile_surface_stress_averaged_over_directions_N_per_m": 0.8, "outer_atoms_move_out_from_slab_middle_A": {"La": -0.31, "Bi": {"least": -0.23, "greatest": 0.3}}}, "ground_state": {"method": "r²SCAN+rVV10", "program": "dft", "energy_above_hull_meV_per_atom": 80, "magnetic_order": "none"}, "notes_on_the_results": {"notes": ["Another cut of this face gives 0.94 J/m², as the mean of its two sides."]}, "run_times": {"this_property": ["The learned potential PET-OMat, first guess at the structure, which DFT may not use (7 atoms): 12 s on 4 vCPUs (AMD EPYC).", "The learned potential PET-OMat, screening and relaxations of candidate slabs, 3 runs (at most 112 atoms): from 66 s (1 face) to 5.1 min (12 faces) on 16 vCPUs, summing to 7.3 min.", "r²SCAN+rVV10 relaxation in a fixed cell, 6 runs (cell with vacuum): from 22 s (14 atoms, 64 k-points, 5 steps) to 9.7 min (56 atoms, 16 k-points, 7 steps) on 16 vCPUs, summing to 22 min.", "r²SCAN+rVV10 single point, 12 runs: from 8 s (7 atoms, 1,008 k-points) to 3.0 min (28 atoms, 81 k-points, cell with vacuum) on 16 vCPUs, summing to 14 min.", "Together these used 12 vCPU-hours.", "These runs were for 6 cuts of its faces together."]}}